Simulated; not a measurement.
{"formula": "Be2TeSe", "space_group": "P-4m2", "property": "piezoelectric response", "method": {"name": "r²SCAN, from the Berry phases and stresses of strained cells, the Born charges and the vibrations at Γ, at 0 K", "program": "dft", "known_error": "In our tests of r²SCAN on three crystals like wurtzite, d₃₃ was 2 to 20% from the measured one, and a soft crystal's coefficients, or those whose electrons' and atoms' parts largely cancel, can be much further off."}, "notes": ["The coefficients are the independent ones of one domain, in Voigt's notation, with x along a and y in the plane of a and b. e is for a held strain, and d for a free crystal.", "The values leave out spin–orbit coupling.", "The remaining notes are on the crystal's structure and ground state.", "The gap in r²SCAN is typically 20 to 30% too narrow, by our tests.", "With spin–orbit coupling a gap in r²SCAN is usually too narrow, so it needn't be nearer the real one than the gap without."], "structure": {"cell": {"a": 3.834, "c": 5.407}, "sites": [["Be", "2g", 0, 0.5, 0.2705], ["Te", "1a", 0, 0, 0], ["Se", "1c", 0.5, 0.5, 0.5]], "relaxed_in": "r²SCAN", "starting_structure": "a calculated one from the Open Quantum Materials Database"}, "values": {"largest_longitudinal_e_C_per_m2": 0.33, "largest_longitudinal_d_pC_per_N": 2.7, "largest_shear_d_pC_per_N": 4.8, "size_of_hydrostatic_d_pC_per_N": 0.0, "largest_longitudinal_g_mV_m_per_N": 37.8, "largest_thickness_coupling_k2_percent": 1.0, "largest_shear_thickness_coupling_k2_percent": 1.9, "largest_clamped_film_e31f_C_per_m2": 0.29, "largest_harvesting_figure_GPa": 1.1, "e_C_per_m2": {"e15": -0.29, "e31": -0.28}, "d_pC_per_N": {"d15": -4.8, "d31": -2.3}, "elastic_constants_GPa": {"C11": 140, "C12": 19.5, "C13": 44.0, "C33": 115, "C44": 59.4, "C66": 35.8}}, "ground_state": {"method": "r²SCAN", "program": "dft", "energy_above_hull_meV_per_atom": 42, "magnetic_order": "none"}, "notes_on_the_results": {"notes": ["The longitudinal e is largest in size along (x, y, z) = (0.82, 0.00, 0.58), at −0.33 C/m². Of that, −0.71 comes from the electrons with the atoms held, and +0.38 from the atoms' shifts, to which the vibration at 481 cm⁻¹ (94% Be, by kinetic energy) gives +0.22.", "A plate's most nearly longitudinal thickness vibration has a coupling k² of up to 1.0%, with the plate's normal along (x, y, z) = (0.81, 0.00, 0.58). Along it, the static permittivity with the cell held is 8.0, and the stiffness against stretching is 148 GPa. A shear thickness vibration's k² is up to 1.9%, with the normal along a. Its motion is along (x, y, z) = (0.00, 0.00, 1.00), with an e of 0.29 C/m² in size and a stiffness at zero field of 59.4 GPa. The static permittivity along that normal is 8.1.", "In a film that its substrate holds in the plane, the transverse coefficient e₃₁,f, which is the charge on its faces for a stretch in the plane, is up to 0.29 C/m² in size, with the film's normal along the lattice's [110]. With that normal, e₃₁,f is −0.29 C/m² for a stretch along (x, y, z) = (0.50, −0.50, 0.71), against +0.29 for one across that. Of the −0.29, −0.61 comes from the electrons with the atoms held, and +0.32 from the atoms' shifts, to which the vibration at 481 cm⁻¹ (94% Be, by kinetic energy) gives +0.29. The harvesting figure e₃₁,f²/ε is up to 1.1 GPa, with the normal along the lattice's [110], where the film's relative permittivity is 8.1.", "In size, the largest longitudinal d is 2.7 pC/N, along (x, y, z) = (0.82, 0.00, 0.58). The largest voltage coefficient g of a plate with electrodes on its faces, which is d over the free crystal's permittivity, both along its normal, is 37.8 mV m/N, along (x, y, z) = (0.81, 0.00, 0.58). The largest shear coefficient of any cut is 4.8 pC/N in size, with the field along a, and the shear in a plane that contains the field. The crystal isn't polar, so an equal pressure on all sides gives no polarisation."]}, "run_times": {"this_property": ["r²SCAN DFPT Γ-point phonons, permittivity and Born charges with their ground state (4 atoms, 245 k-points, further k-points of its own for the field's response): 23 s on 4 vCPUs (AMD EPYC).", "r²SCAN single point with Berry-phase polarisation, 5 runs (4 atoms, 245 k-points): 8 to 14 s each on 4 vCPUs (AMD EPYC), summing to 53 s.", "Together these used 5.1 vCPU-minutes."]}}